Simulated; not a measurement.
{"material": "amorphous Ga₀.₉Zn₀.₁O₁.₄₅ on Si", "family": "amorphous insulators on silicon, germanium and other cubic channels", "design": {"channel": "Si", "host": "Ga", "guest": "Zn", "share": 0.1, "nitrogen": 0}, "what": "one periodic stack of amorphous Ga₀.₉Zn₀.₁O₁.₄₅ and Si(001), with two interfaces", "formula": "Ga50Zn6O97Si88", "method": "A stack is periodic, with two abrupt interfaces on Si(001), and has no native oxide, interlayer, hydrogen or fixed charge. The insulator has just enough extra anions to take the electrons of the faces' cut bonds. The insulator was melted and quenched between the faces by the learned potential PET-MAD, with every mass set to 25 u, under restraints that keep the channel whole, its back bonds free of anions, the anions apart and the film unpolarised. Then r²SCAN relaxed it for up to about eight steps at one k-point, with the channel's inner planes held, and lined up the two sides by the potentials at their atoms. The insulator's edges are medians over 6 cells of the glass alone, which PET-MAD quenched and r²SCAN relaxed. They are from PBE0 with 1/ε∞ of exact exchange, in one snapshot of PET-MAD's zero-point and 300 K vibrations. The channel's edges are HSE06's at r²SCAN's lattice, with the valence edge raised as spin–orbit coupling raises r²SCAN's. The code is our DFT code, but for the channel's lattice and spin–orbit shift and the glass's ε∞, which are VASP's.", "check_against_measurements": {"summary": "This method failed its check, against internal photoemission from one group on 12 channels and photoemission from seven groups on silicon. Between channels, a change in the insulator's conduction edge over the channel's valence edge was 0.68 eV off (root mean square), where 0.5 was allowed and predicting no change gives 0.70. A change of insulator was 0.69 eV off for electrons, against 0.64, and 0.87 for holes, against 0.92. Without silica, both were about twice as far off as predicting no change. Against internal photoemission, the conduction edges of insulators other than silica lay 0.5 eV too low on silicon, on average, and 0.5 eV too high on germanium. Barriers for holes were 0.7 eV too high on average, and Al₂O₃'s and HfO₂'s on silicon 0.9 to 2.3 eV too high. Nine of the alloy channels weren't compared, SiGe among them. The channel's gap, which the barrier for electrons subtracts, is unchecked, as are the density, the permittivity and the bonds.", "properties": {}}, "caveats": ["The potential feels no long-range field, and it sets where the ions near the interface end up, and so the interface's dipole. Melting eight pairs again in r²SCAN moved their mean barriers by up to 0.7 eV, and the standard errors leave that out.", "A stack has a gap if r²SCAN gives it over 0.3 eV at its one k-point. The others are averaged in, and the mean is unsound if they are the majority.", "By our own rule, a cell is partly crystallised if its cations' strongest Bragg peak is over half a perfect crystal's. Glassy ones have 0.15 to 0.4 of it, and some lie between.", "The hybrid's gaps of these glasses can miss those of real films by about 2 eV either way. Silica's is 9.9 eV against a measured 8.9 (Afanas'ev and Stesmans, 2000)."], "this_stack": {"electron_barrier_ev": null, "hole_barrier_ev": null, "r2scan_gap_at_one_k_point_ev": 0.035}, "mean_of_all_stacks": {"electron_barrier_ev": null, "hole_barrier_ev": null, "percent_with_a_gap": 20.0}, "partly_crystallised": false, "strongest_bragg_peak_of_the_cations": 0.185, "mean_atom_of_the_channel_faces": {"bonds_to_insulator_anions": 2.062, "bonds_to_insulator_cations": 0.0, "bonds_along_the_face": 0.0, "share_with_under_four_bonds": 0.0}, "largest_force_left_ev_angstrom": 0.109, "quench_ps": 15.3, "structure_from_learned_potential": {"lattice_angstrom": [[10.88, 0.0, 0.0], [0.0, 10.88, 0.0], [0.0, 0.0, 31.909]], "sites_fractional": [["Si", 0.9724, 0.9878, 0.4275], ["Si", 0.2802, 0.2589, 0.4253], ["Si", 0.9927, 0.4583, 0.4326], ["Si", 0.2693, 0.772, 0.4299], ["Si", 0.4967, 0.9621, 0.4275], ["Si", 0.7646, 0.2727, 0.4256], ["Si", 0.4792, 0.4759, 0.424], ["Si", 0.7855, 0.7601, 0.4297], ["Si", 0.1295, 0.363, 0.3846], ["Si", 0.3908, 0.1162, 0.3854], ["Si", 0.124, 0.8791, 0.3871], ["Si", 0.3688, 0.6236, 0.3855], ["Si", 0.6274, 0.379, 0.3818], ["Si", 0.8669, 0.124, 0.3834], ["Si", 0.6347, 0.8578, 0.3844], ["Si", 0.8919, 0.616, 0.3883], ["Si", 0.9984, 0.2459, 0.3414], ["Si", 0.2518, 0.001, 0.3429], ["Si", 0.0041, 0.7493, 0.3431], ["Si", 0.2457, 0.4986, 0.342], ["Si", 0.5033, 0.2488, 0.341], ["Si", 0.7456, 0.9964, 0.3412], ["Si", 0.4984, 0.7448, 0.3418], ["Si", 0.7558, 0.5059, 0.3421], ["Si", 0.125, 0.125, 0.2983], ["Si", 0.375, 0.375, 0.2983], ["Si", 0.125, 0.625, 0.2983], ["Si", 0.375, 0.875, 0.2983], ["Si", 0.625, 0.125, 0.2983], ["Si", 0.875, 0.375, 0.2983], ["Si", 0.625, 0.625, 0.2983], ["Si", 0.875, 0.875, 0.2983], ["Si", 0.0, 0.0, 0.2557], ["Si", 0.25, 0.25, 0.2557], ["Si", 0.0, 0.5, 0.2557], ["Si", 0.25, 0.75, 0.2557], ["Si", 0.5, 0.0, 0.2557], ["Si", 0.75, 0.25, 0.2557], ["Si", 0.5, 0.5, 0.2557], ["Si", 0.75, 0.75, 0.2557], ["Si", 0.125, 0.375, 0.2131], ["Si", 0.375, 0.125, 0.2131], ["Si", 0.125, 0.875, 0.2131], ["Si", 0.375, 0.625, 0.2131], ["Si", 0.625, 0.375, 0.2131], ["Si", 0.875, 0.125, 0.2131], ["Si", 0.625, 0.875, 0.2131], ["Si", 0.875, 0.625, 0.2131], ["Si", 0.0, 0.25, 0.1705], ["Si", 0.25, 0.0, 0.1705], ["Si", 0.0, 0.75, 0.1705], ["Si", 0.25, 0.5, 0.1705], ["Si", 0.5, 0.25, 0.1705], ["Si", 0.75, 0.0, 0.1705], ["Si", 0.5, 0.75, 0.1705], ["Si", 0.75, 0.5, 0.1705], ["Si", 0.125, 0.125, 0.1279], ["Si", 0.375, 0.375, 0.1279], ["Si", 0.125, 0.625, 0.1279], ["Si", 0.375, 0.875, 0.1279], ["Si", 0.625, 0.125, 0.1279], ["Si", 0.875, 0.375, 0.1279], ["Si", 0.625, 0.625, 0.1279], ["Si", 0.875, 0.875, 0.1279], ["Si", 0.003, 0.0019, 0.0824], ["Si", 0.2525, 0.2472, 0.0845], ["Si", 0.9963, 0.5073, 0.0865], ["Si", 0.2544, 0.7537, 0.0827], ["Si", 0.5055, 0.9928, 0.0859], ["Si", 0.7536, 0.2481, 0.0845], ["Si", 0.5019, 0.5031, 0.0823], ["Si", 0.7476, 0.7535, 0.0823], ["Si", 0.1275, 0.3858, 0.0469], ["Si", 0.3826, 0.1156, 0.0435], ["Si", 0.1387, 0.8865, 0.0382], ["Si", 0.3815, 0.6335, 0.037], ["Si", 0.6315, 0.3751, 0.0414], ["Si", 0.8838, 0.1322, 0.0387], ["Si", 0.6186, 0.8747, 0.0384], ["Si", 0.8821, 0.6335, 0.0398], ["Si", 0.0044, 0.2813, 0.9992], ["Si", 0.2889, 0.9864, 0.9908], ["Si", 0.0306, 0.7486, 0.9963], ["Si", 0.2223, 0.527, 0.0009], ["Si", 0.5136, 0.2322, 0.0023], ["Si", 0.7264, 0.0311, 0.9995], ["Si", 0.4594, 0.7436, 0.9749], ["Si", 0.7842, 0.4758, 0.0], ["O", 0.9251, 0.4504, 0.6011], ["Ga", 0.8238, 0.7948, 0.6975], ["Ga", 0.1461, 0.9041, 0.6456], ["O", 0.3171, 0.4516, 0.705], ["Ga", 0.6591, 0.2535, 0.7961], ["O", 0.4461, 0.6877, 0.6457], ["O", 0.2266, 0.6873, 0.7132], ["Ga", 0.2018, 0.3659, 0.7523], ["O", 0.5199, 0.3161, 0.5365], ["Zn", 0.3171, 0.0371, 0.5712], ["O", 0.5822, 0.7798, 0.9438], ["Ga", 0.8052, 0.9953, 0.835], ["O", 0.1923, 0.9898, 0.5304], ["Ga", 0.5266, 0.0985, 0.856], ["Zn", 0.837, 0.566, 0.9163], ["Ga", 0.7116, 0.1172, 0.5968], ["Ga", 0.7499, 0.661, 0.5282], ["O", 0.2976, 0.4575, 0.522], ["O", 0.5533, 0.5952, 0.7136], ["Ga", 0.4776, 0.0654, 0.6558], ["O", 0.9057, 0.6068, 0.8224], ["O", 0.8873, 0.3269, 0.6906], ["Ga", 0.9707, 0.9069, 0.7527], ["O", 0.8283, 0.9427, 0.7803], ["O", 0.2822, 0.2203, 0.7401], ["Ga", 0.0505, 0.5607, 0.8536], ["Ga", 0.3576, 0.9416, 0.902], ["O", 0.293, 0.329, 0.8938], ["O", 0.2642, 0.7477, 0.573], ["Ga", 0.2068, 0.3074, 0.8465], ["O", 0.7939, 0.5095, 0.7332], ["Ga", 0.2663, 0.8394, 0.5226], ["O", 0.7386, 0.7567, 0.6493], ["O", 0.5327, 0.912, 0.6357], ["O", 0.7726, 0.9807, 0.954], ["O", 0.0078, 0.0585, 0.4699], ["Ga", 0.9251, 0.3767, 0.7459], ["Ga", 0.1293, 0.4142, 0.5237], ["O", 0.076, 0.0697, 0.6397], ["O", 0.6298, 0.4575, 0.8121], ["Ga", 0.2138, 0.979, 0.8291], ["O", 0.0348, 0.7915, 0.6296], ["Ga", 0.7656, 0.4299, 0.5872], ["O", 0.4183, 0.6333, 0.9394], ["O", 0.4265, 0.9002, 0.5493], ["Ga", 0.8931, 0.3183, 0.8506], ["Ga", 0.4539, 0.4502, 0.8048], ["O", 0.2264, 0.5931, 0.861], ["Ga", 0.4012, 0.8172, 0.6046], ["Zn", 0.674, 0.0081, 0.7511], ["Ga", 0.3801, 0.6141, 0.6996], ["Ga", 0.5394, 0.6733, 0.8963], ["O", 0.3972, 0.4162, 0.6161], ["O", 0.7237, 0.5364, 0.9593], ["O", 0.0229, 0.5668, 0.661], ["O", 0.1865, 0.9392, 0.7042], ["O", 0.3773, 0.8745, 0.4366], ["O", 0.5919, 0.2597, 0.855], ["O", 0.0852, 0.9888, 0.7837], ["Ga", 0.4463, 0.2743, 0.5869], ["O", 0.879, 0.6943, 0.5696], ["O", 0.5318, 0.0777, 0.7116], ["O", 0.7453, 0.7029, 0.474], ["Ga", 0.1246, 0.1255, 0.5024], ["O", 0.8964, 0.1476, 0.838], ["O", 0.0009, 0.8266, 0.9542], ["O", 0.7784, 0.1391, 0.6512], ["O", 0.9936, 0.6398, 0.9], ["Ga", 0.584, 0.9276, 0.5256], ["Ga", 0.3289, 0.7072, 0.8319], ["O", 0.2989, 0.2017, 0.5807], ["Ga", 0.0694, 0.6238, 0.7123], ["O", 0.4252, 0.28, 0.965], ["O", 0.9298, 0.8575, 0.8546], ["O", 0.4291, 0.7843, 0.8706], ["Ga", 0.478, 0.474, 0.5182], ["O", 0.7562, 0.2666, 0.5694], ["Ga", 0.7893, 0.817, 0.5963], ["O", 0.2336, 0.7403, 0.4789], ["O", 0.6706, 0.8021, 0.5528], ["O", 0.8958, 0.3796, 0.9844], ["O", 0.9021, 0.9499, 0.6982], ["O", 0.3005, 0.9444, 0.6257], ["O", 0.0699, 0.4806, 0.7439], ["Ga", 0.9124, 0.0335, 0.6482], ["O", 0.429, 0.6213, 0.7914], ["O", 0.9571, 0.7426, 0.7314], ["O", 0.0509, 0.3877, 0.8513], ["O", 0.6685, 0.8296, 0.7229], ["O", 0.2314, 0.2077, 0.4693], ["O", 0.0804, 0.2543, 0.5398], ["O", 0.4767, 0.5047, 0.8735], ["Ga", 0.6626, 0.2295, 0.5211], ["O", 0.0513, 0.4812, 0.4785], ["O", 0.0992, 0.24, 0.9624], ["O", 0.7043, 0.8879, 0.8658], ["O", 0.3679, 0.0344, 0.8492], ["Ga", 0.772, 0.5387, 0.7915], ["O", 0.3644, 0.8661, 0.9657], ["O", 0.796, 0.3989, 0.8873], ["O", 0.1278, 0.6362, 0.986], ["O", 0.6788, 0.4901, 0.6353], ["Ga", 0.2639, 0.255, 0.9473], ["O", 0.6425, 0.0726, 0.8128], ["Ga", 0.277, 0.8354, 0.7385], ["O", 0.5312, 0.5261, 0.4683], ["O", 0.3603, 0.1927, 0.6681], ["O", 0.135, 0.3171, 0.6478], ["Ga", 0.9879, 0.4027, 0.6516], ["O", 0.6951, 0.2265, 0.4671], ["O", 0.3801, 0.3675, 0.4355], ["Ga", 0.6546, 0.9211, 0.9205], ["Ga", 0.6675, 0.4803, 0.6941], ["Ga", 0.0101, 0.6296, 0.6033], ["Ga", 0.2988, 0.3535, 0.6575], ["O", 0.7471, 0.1812, 0.7498], ["Ga", 0.2874, 0.5804, 0.5627], ["Ga", 0.5626, 0.7089, 0.7612], ["O", 0.5488, 0.1616, 0.614], ["Zn", 0.1265, 0.2095, 0.5975], ["Ga", 0.3278, 0.5028, 0.9078], ["O", 0.4593, 0.5963, 0.5595], ["O", 0.1588, 0.1505, 0.8351], ["Ga", 0.6341, 0.4229, 0.871], ["Zn", 0.2063, 0.1176, 0.6981], ["O", 0.8774, 0.876, 0.4393], ["O", 0.5955, 0.325, 0.6947], ["O", 0.1255, 0.5354, 0.5712], ["O", 0.2774, 0.0649, 0.9459], ["O", 0.6997, 0.6992, 0.7946], ["O", 0.1877, 0.8879, 0.88], ["Ga", 0.0348, 0.8145, 0.8986], ["O", 0.8319, 0.9791, 0.6], ["O", 0.8337, 0.3627, 0.7972], ["O", 0.5027, 0.301, 0.7747], ["O", 0.6944, 0.5109, 0.5431], ["Zn", 0.5284, 0.5484, 0.6124], ["O", 0.2507, 0.4529, 0.9573], ["O", 0.5595, 0.9802, 0.4727], ["O", 0.6976, 0.6329, 0.8788], ["O", 0.8751, 0.3664, 0.4391], ["Ga", 0.7375, 0.2317, 0.696], ["Ga", 0.7956, 0.7417, 0.8451], ["Ga", 0.0266, 0.1423, 0.7991], ["O", 0.5206, 0.0186, 0.9078], ["Ga", 0.5701, 0.7934, 0.6755], ["O", 0.2824, 0.4002, 0.8038], ["O", 0.266, 0.8332, 0.7964], ["O", 0.6533, 0.0708, 0.5438], ["Ga", 0.4544, 0.2308, 0.7244], ["O", 0.047, 0.2577, 0.7589], ["O", 0.4385, 0.7897, 0.7244], ["O", 0.6232, 0.1373, 0.9875]]}, "structure_after_r2scan": {"lattice_angstrom": [[10.88, 0.0, 0.0], [0.0, 10.88, 0.0], [0.0, 0.0, 31.909]], "sites_fractional": [["Si", 0.9661, 0.987, 0.4268], ["Si", 0.2766, 0.2614, 0.4255], ["Si", 0.9877, 0.4604, 0.4314], ["Si", 0.2654, 0.774, 0.4287], ["Si", 0.4914, 0.9633, 0.4263], ["Si", 0.76, 0.274, 0.4265], ["Si", 0.4744, 0.479, 0.4252], ["Si", 0.7818, 0.7595, 0.429], ["Si", 0.1264, 0.3642, 0.3845], ["Si", 0.387, 0.1179, 0.3855], ["Si", 0.121, 0.8812, 0.3867], ["Si", 0.3656, 0.6246, 0.3854], ["Si", 0.6242, 0.3817, 0.3831], ["Si", 0.8616, 0.1247, 0.3836], ["Si", 0.6311, 0.8577, 0.3842], ["Si", 0.8891, 0.617, 0.3877], ["Si", 0.9963, 0.245, 0.3417], ["Si", 0.2509, 0.0011, 0.3427], ["Si", 0.003, 0.7493, 0.3429], ["Si", 0.2446, 0.4978, 0.3418], ["Si", 0.5026, 0.2495, 0.3415], ["Si", 0.7437, 0.9954, 0.3411], ["Si", 0.4968, 0.744, 0.3416], ["Si", 0.7543, 0.5047, 0.3422], ["Si", 0.125, 0.125, 0.2983], ["Si", 0.375, 0.375, 0.2983], ["Si", 0.125, 0.625, 0.2983], ["Si", 0.375, 0.875, 0.2983], ["Si", 0.625, 0.125, 0.2983], ["Si", 0.875, 0.375, 0.2983], ["Si", 0.625, 0.625, 0.2983], ["Si", 0.875, 0.875, 0.2983], ["Si", 0.0, 0.0, 0.2557], ["Si", 0.25, 0.25, 0.2557], ["Si", 0.0, 0.5, 0.2557], ["Si", 0.25, 0.75, 0.2557], ["Si", 0.5, 0.0, 0.2557], ["Si", 0.75, 0.25, 0.2557], ["Si", 0.5, 0.5, 0.2557], ["Si", 0.75, 0.75, 0.2557], ["Si", 0.125, 0.375, 0.2131], ["Si", 0.375, 0.125, 0.2131], ["Si", 0.125, 0.875, 0.2131], ["Si", 0.375, 0.625, 0.2131], ["Si", 0.625, 0.375, 0.2131], ["Si", 0.875, 0.125, 0.2131], ["Si", 0.625, 0.875, 0.2131], ["Si", 0.875, 0.625, 0.2131], ["Si", 0.0, 0.25, 0.1705], ["Si", 0.25, 0.0, 0.1705], ["Si", 0.0, 0.75, 0.1705], ["Si", 0.25, 0.5, 0.1705], ["Si", 0.5, 0.25, 0.1705], ["Si", 0.75, 0.0, 0.1705], ["Si", 0.5, 0.75, 0.1705], ["Si", 0.75, 0.5, 0.1705], ["Si", 0.125, 0.125, 0.1279], ["Si", 0.375, 0.375, 0.1279], ["Si", 0.125, 0.625, 0.1279], ["Si", 0.375, 0.875, 0.1279], ["Si", 0.625, 0.125, 0.1279], ["Si", 0.875, 0.375, 0.1279], ["Si", 0.625, 0.625, 0.1279], ["Si", 0.875, 0.875, 0.1279], ["Si", 0.998, 0.0033, 0.0829], ["Si", 0.2496, 0.2484, 0.085], ["Si", 0.9944, 0.5082, 0.087], ["Si", 0.2511, 0.7555, 0.0832], ["Si", 0.4989, 0.9969, 0.0864], ["Si", 0.749, 0.2485, 0.0842], ["Si", 0.5009, 0.5029, 0.0827], ["Si", 0.7492, 0.7502, 0.0835], ["Si", 0.1203, 0.3819, 0.0477], ["Si", 0.3726, 0.1152, 0.0432], ["Si", 0.1271, 0.8839, 0.0393], ["Si", 0.3755, 0.6311, 0.0386], ["Si", 0.6224, 0.3714, 0.0411], ["Si", 0.8751, 0.1285, 0.0384], ["Si", 0.6262, 0.8824, 0.0434], ["Si", 0.8764, 0.6289, 0.0399], ["Si", 0.9936, 0.279, 0.0008], ["Si", 0.2704, 0.9858, 0.9927], ["Si", 0.0225, 0.742, 0.9978], ["Si", 0.2147, 0.5229, 0.0029], ["Si", 0.5032, 0.2286, 0.0014], ["Si", 0.7174, 0.0295, 0.9981], ["Si", 0.427, 0.7364, 0.9744], ["Si", 0.7748, 0.4725, 0.0014], ["O", 0.9022, 0.4519, 0.6018], ["Ga", 0.798, 0.7849, 0.6965], ["Ga", 0.1325, 0.9018, 0.644], ["O", 0.2855, 0.4455, 0.7058], ["Ga", 0.6291, 0.2359, 0.7945], ["O", 0.418, 0.6859, 0.6467], ["O", 0.2005, 0.6833, 0.7157], ["Ga", 0.1697, 0.357, 0.752], ["O", 0.5025, 0.3155, 0.5374], ["Zn", 0.3076, 0.0412, 0.5676], ["O", 0.554, 0.7726, 0.9468], ["Ga", 0.7772, 0.9886, 0.835], ["O", 0.1818, 0.9939, 0.5277], ["Ga", 0.4975, 0.0804, 0.8551], ["Zn", 0.8057, 0.5594, 0.915], ["Ga", 0.6883, 0.1135, 0.598], ["Ga", 0.735, 0.6584, 0.5268], ["O", 0.2844, 0.4615, 0.5207], ["O", 0.5203, 0.5819, 0.7162], ["Ga", 0.4409, 0.052, 0.6533], ["O", 0.8718, 0.5972, 0.8232], ["O", 0.8608, 0.3277, 0.6915], ["Ga", 0.9394, 0.8983, 0.753], ["O", 0.7973, 0.9312, 0.7811], ["O", 0.2496, 0.211, 0.7392], ["Ga", 0.0198, 0.5536, 0.8537], ["Ga", 0.3263, 0.9359, 0.903], ["O", 0.2635, 0.3245, 0.8939], ["O", 0.2485, 0.7537, 0.5702], ["Ga", 0.1757, 0.3003, 0.847], ["O", 0.7598, 0.5026, 0.7355], ["Ga", 0.2543, 0.8443, 0.5195], ["O", 0.714, 0.7491, 0.6478], ["O", 0.5163, 0.9038, 0.6331], ["O", 0.752, 0.9694, 0.953], ["O", 0.9975, 0.0615, 0.4688], ["Ga", 0.8938, 0.377, 0.7472], ["Ga", 0.1174, 0.415, 0.5223], ["O", 0.0562, 0.0649, 0.6394], ["O", 0.5883, 0.4532, 0.8145], ["Ga", 0.1827, 0.971, 0.8297], ["O", 0.0247, 0.7872, 0.627], ["Ga", 0.7421, 0.4307, 0.5884], ["O", 0.3761, 0.6378, 0.9396], ["O", 0.4129, 0.9026, 0.5462], ["Ga", 0.8587, 0.3116, 0.8509], ["Ga", 0.4222, 0.4402, 0.7967], ["O", 0.1987, 0.5848, 0.8622], ["Ga", 0.3867, 0.8163, 0.6017], ["Zn", 0.6429, 0.9951, 0.7493], ["Ga", 0.3505, 0.6086, 0.7003], ["Ga", 0.5113, 0.6654, 0.8976], ["O", 0.3783, 0.4117, 0.6179], ["O", 0.708, 0.533, 0.9619], ["O", 0.0065, 0.5639, 0.6611], ["O", 0.1696, 0.9356, 0.7022], ["O", 0.3734, 0.8758, 0.4384], ["O", 0.5626, 0.2418, 0.8535], ["O", 0.0539, 0.9817, 0.7837], ["Ga", 0.4286, 0.2734, 0.588], ["O", 0.8593, 0.6905, 0.5696], ["O", 0.4967, 0.0628, 0.7095], ["O", 0.7391, 0.6983, 0.4726], ["Ga", 0.1139, 0.1305, 0.5005], ["O", 0.8641, 0.1406, 0.838], ["O", 0.9881, 0.8192, 0.9561], ["O", 0.7624, 0.1382, 0.6508], ["O", 0.9656, 0.6324, 0.9005], ["Ga", 0.5721, 0.9287, 0.5233], ["Ga", 0.3001, 0.6999, 0.8324], ["O", 0.28, 0.2028, 0.58], ["Ga", 0.0444, 0.6197, 0.7134], ["O", 0.4148, 0.2699, 0.963], ["O", 0.8999, 0.8503, 0.8562], ["O", 0.4021, 0.7763, 0.8709], ["Ga", 0.4677, 0.476, 0.5198], ["O", 0.7327, 0.2666, 0.5719], ["Ga", 0.7658, 0.8118, 0.5955], ["O", 0.2242, 0.7398, 0.4771], ["O", 0.6538, 0.8003, 0.5501], ["O", 0.8855, 0.3765, 0.9852], ["O", 0.8755, 0.9416, 0.698], ["O", 0.2898, 0.949, 0.6244], ["O", 0.04, 0.4768, 0.7449], ["Ga", 0.892, 0.0266, 0.6484], ["O", 0.3962, 0.6128, 0.7914], ["O", 0.9288, 0.7348, 0.7316], ["O", 0.0179, 0.38, 0.8519], ["O", 0.6433, 0.8194, 0.7218], ["O", 0.2254, 0.2143, 0.4699], ["O", 0.0655, 0.2566, 0.538], ["O", 0.4585, 0.4985, 0.8837], ["Ga", 0.6472, 0.2302, 0.522], ["O", 0.0434, 0.488, 0.4775], ["O", 0.0859, 0.2342, 0.9639], ["O", 0.674, 0.8885, 0.8662], ["O", 0.3361, 0.0261, 0.8503], ["Ga", 0.7335, 0.5308, 0.7937], ["O", 0.3424, 0.8646, 0.9687], ["O", 0.758, 0.3918, 0.8868], ["O", 0.1225, 0.6327, 0.9869], ["O", 0.6533, 0.4867, 0.6363], ["Ga", 0.2497, 0.2501, 0.948], ["O", 0.6069, 0.0593, 0.8099], ["Ga", 0.2523, 0.8336, 0.7392], ["O", 0.5202, 0.5313, 0.4701], ["O", 0.3331, 0.19, 0.6672], ["O", 0.1087, 0.3136, 0.6467], ["Ga", 0.9631, 0.4013, 0.6523], ["O", 0.6912, 0.2331, 0.4689], ["O", 0.3781, 0.3679, 0.4361], ["Ga", 0.6266, 0.9126, 0.9217], ["Ga", 0.637, 0.4727, 0.6948], ["Ga", 0.9917, 0.6264, 0.6029], ["Ga", 0.2723, 0.3512, 0.6573], ["O", 0.718, 0.1666, 0.7482], ["Ga", 0.2671, 0.5873, 0.5593], ["Ga", 0.5312, 0.7031, 0.7614], ["O", 0.523, 0.1518, 0.6141], ["Zn", 0.1064, 0.2099, 0.5959], ["Ga", 0.2987, 0.4978, 0.9085], ["O", 0.4398, 0.5974, 0.5612], ["O", 0.127, 0.1427, 0.8361], ["Ga", 0.5938, 0.4011, 0.8716], ["Zn", 0.1743, 0.1152, 0.6952], ["O", 0.8738, 0.8743, 0.44], ["O", 0.5703, 0.3152, 0.6939], ["O", 0.1082, 0.5366, 0.57], ["O", 0.256, 0.0598, 0.9471], ["O", 0.6653, 0.6926, 0.7959], ["O", 0.1585, 0.8815, 0.8811], ["Ga", 0.0065, 0.806, 0.8997], ["O", 0.8075, 0.973, 0.601], ["O", 0.7944, 0.353, 0.7976], ["O", 0.4765, 0.2907, 0.7716], ["O", 0.6733, 0.5113, 0.5436], ["Zn", 0.5018, 0.5476, 0.6148], ["O", 0.24, 0.443, 0.9601], ["O", 0.5574, 0.987, 0.4708], ["O", 0.6734, 0.6411, 0.8815], ["O", 0.8728, 0.366, 0.439], ["Ga", 0.7144, 0.2264, 0.6954], ["Ga", 0.7652, 0.7384, 0.8449], ["Ga", 0.9964, 0.1353, 0.7994], ["O", 0.4915, 0.0075, 0.9083], ["Ga", 0.5447, 0.7884, 0.6745], ["O", 0.2535, 0.3888, 0.8034], ["O", 0.2371, 0.8272, 0.7974], ["O", 0.6361, 0.0712, 0.5439], ["Ga", 0.4234, 0.2166, 0.7221], ["O", 0.014, 0.2561, 0.7611], ["O", 0.4134, 0.7865, 0.7257], ["O", 0.6137, 0.1344, 0.9866]]}, "definitions": "The barrier for holes is the channel's valence edge less the insulator's, and that for electrons is the insulator's conduction edge less the channel's. By our own rule, the glass's valence edge passes over one filled level for every 20 anions, which in oxides usually puts it 0.2 to 0.7 eV under the highest, and with nitrogen can put it further. Its conduction edge passes over up to as many empty levels that are spread over fewer than ten atoms.", "notes_on_the_results": {"why_null": "Most of this design's stacks have no gap, so charge can cross their interfaces and pin the line-up. The mean barriers are left null, as are those of each stack with no gap."}, "run_times": ["r²SCAN and HSE06 on the channel's crystal in our DFT code (8 atoms): 26 s on 16 vCPUs (Intel Xeon).", "melt, quench and vibrations of the glass with PET-MAD, 6 runs (125 atoms): 3,439 to 6,053 s each on 4 vCPUs (AMD EPYC).", "r²SCAN relaxation of the glass in our DFT code, 6 runs (125 atoms): 181 to 2,548 s each on 16 vCPUs (AMD EPYC, Intel Xeon).", "levels of the glass in our DFT code, once with HSE06 and twice with dielectric-dependent PBE0, 6 runs (125 atoms): 420 to 865 s each on 16 vCPUs (AMD EPYC, Intel Xeon).", "melt and quench of the insulator on the channel with PET-MAD, 10 runs (241 atoms): 1,138 to 1,603 s each on 16 vCPUs (AMD EPYC).", "r²SCAN relaxation of the stack in our DFT code, 10 runs (241 atoms): 120 to 418 s each on 16 vCPUs (AMD EPYC, Intel Xeon)."]}